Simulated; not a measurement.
{"formula": "RhI3", "space_group": "C2/m", "property": "Bader charges", "method": {"name": "r²SCAN+rVV10, with Bader's analysis of the density", "program": "our DFT code", "known_error": "In our tests on over 100 crystals, our DFT code's and VASP's mean charges of an element differed by 0.01 e in the median, and by about 0.3 e at most, in perchlorates, where our DFT code's match a calculation with all the electrons."}, "notes": ["A Bader charge is not an oxidation state: in a salt it's usually smaller, and in an alloy it also counts how the atoms share the space.", "Our own script averages the atoms' charges, and gives any maximum of the density on a bond between two like atoms of a non-metal or metalloid to those atoms.", "The values leave out spin–orbit coupling.", "The remaining notes are on the crystal's structure and ground state.", "In our tests on compounds of Rh, Ir, Pd, Pt or Au with oxygen or a halogen, the gap in r²SCAN+rVV10 was typically 30 to 50% narrower than HSE06's, which may itself be too wide.", "With spin–orbit coupling a gap in r²SCAN+rVV10 is usually too narrow, so it needn't be nearer the real one than the gap without."], "structure": {"cell": {"a": 6.799, "b": 11.774, "c": 6.837, "beta": 107.87}, "sites": [["Rh", "4g", 0, 0.1666, 0], ["I", "4i", 0.2187, 0, 0.234], ["I", "8j", 0.2471, 0.3238, 0.2309]], "relaxed_in": "r²SCAN+rVV10", "starting_structure": "a calculated one from the Materials Project"}, "values": {"mean_charges_e": {"Rh": 0.29, "I": -0.1}, "mean_basin_volumes_Å3": {"Rh": 16.2, "I": 38.0}}, "ground_state": {"method": "r²SCAN+rVV10", "program": "our DFT code", "energy_above_hull_meV_per_atom": 0, "magnetic_order": "none"}, "run_times": {"this_property": ["Our DFT code, r²SCAN+rVV10 single point with Bader charges (8 atoms, 160 k-points): 47 s on 4 vCPUs (Intel Xeon)."]}}